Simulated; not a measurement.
{"formula": "La6RuGa3", "space_group": "P2_1/c", "property": "orbital make-up of the electronic states", "method": {"name": "r²SCAN, with Löwdin's projections of the states", "program": "our DFT code", "known_error": "In our tests on 61 crystals, our DFT code and VASP agreed within 0.05 eV on a centre and 1 point on a share nine times in ten, but another choice of orbitals often changes a share by 10 to 60% of itself, and typically moves a centre by 0.1 eV, or by 0.3 for an early metal's d and 0.7 for a metal's p."}, "notes": ["Our DFT code projects the states on free atoms' orbitals, made orthogonal by Löwdin's method, and our own script averages over energy, so counts and shares are approximate.", "A shell's centre is the mean energy of the middle 80% of its filled states, over all its element's atoms, and its marks are the means around their 10% and 90% points. Its count includes its share of the bonds, so a formally empty shell has one too.", "Energies are from the Fermi level, and states are counted down to −12 eV, or −17 for La 5d, Ga 4s and Ga 4p. A shell may have gaps between its marks, so its centre is a mean and needn't be a level. Weight in a distant band can pull a mark far out, and the centre too.", "Densities of states are of both spins, and are converged to about 5%, except beside narrow peaks and in dips. Those at the Fermi level are averaged over about 0.1 eV, so beside a steep edge they take in its tail.", "The rest of the states lies in shells that aren't named, such as most elements' outer s, or in no orbital, as between the atoms. Most metals' empty p shells aren't projected on, so their neighbours' counts and shares take in part of that weight.", "The d shell of La is wide enough to take in part of the neighbours' states, so its weight in the filled states and at the Fermi level can be too high.", "The f shell of La is empty in the free atom, so its count is mixed in from other states, and its weight in the filled states and at the Fermi level depends much on the projection."], "values": {"filled_shells": {"La 5d": {"electrons_per_atom": 2.2, "centre_eV": -1.57, "lower_mark_eV": -4.5, "upper_mark_eV": -0.3}, "La 4f": {"electrons_per_atom": 0.2, "centre_eV": -1.14, "lower_mark_eV": -2.9, "upper_mark_eV": -0.2}, "Ru 4d": {"electrons_per_atom": 7.4, "centre_eV": -2.03, "lower_mark_eV": -2.6, "upper_mark_eV": -1.0}, "Ga 4s": {"electrons_per_atom": 1.2, "centre_eV": -5.65, "lower_mark_eV": -6.1, "upper_mark_eV": -4.6}, "Ga 4p": {"electrons_per_atom": 2.1, "centre_eV": -1.14, "lower_mark_eV": -2.6, "upper_mark_eV": -0.3}}, "states_at_the_fermi_level_per_eV_per_atom": 0.72, "mean_states_per_eV_per_atom_in_ranges_from_the_fermi_level": {"−1.5 to 0 eV": 0.97, "−0.3 to 0 eV": 0.87, "0 to 0.3 eV": 0.62, "0 to 1.5 eV": 0.96}, "shares_at_the_fermi_level_percent": {"La 5d": 53, "Ga 4p": 26, "La 4f": 8, "Ru 4d": 4, "Ga 4s": 1, "the rest": 7}, "states_at_the_fermi_level_per_eV_per_atom_of_its_element": {"La 5d": 0.64, "La 4f": 0.1, "Ru 4d": 0.32, "Ga 4s": 0.018, "Ga 4p": 0.63}}, "structure": {"cell": {"a": 5.539, "b": 9.056, "c": 12.635, "beta": 115.11}, "sites": [["La", "4e", 0.0312, 0.185, 0.5505], ["La", "4e", 0.2677, 0.5082, 0.7425], ["La", "4e", 0.395, 0.1521, 0.933], ["Ru", "2a", 0, 0, 0], ["Ga", "2d", 0.5, 0, 0.5], ["Ga", "4e", 0.2224, 0.6509, 0.2445]], "relaxed_in": "r²SCAN", "starting_structure": "a calculated one from the Alexandria database"}, "ground_state": {"method": "r²SCAN", "program": "our DFT code", "energy_above_hull_meV_per_atom": 101, "magnetic_order": "none"}, "notes_on_the_results": {"notes": ["Within 1.5 eV of the Fermi level the density of states, per eV and atom and averaged over about 0.1 eV, is highest (1.55) at the upper end of that range. Within 1.5 eV of the Fermi level it is lowest (0.57) at +0.15 eV."]}, "run_times": {"this_property": ["Our DFT code, r²SCAN single point with density of states (20 atoms, 84 k-points, 576-point k-mesh for the density of states): 5.0 min on 16 vCPUs (Intel Xeon)."]}}